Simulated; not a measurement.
{"formula": "PtTiO4", "space_group": "I4_1md", "property": "Seebeck coefficient against doping and temperature", "of": {"carriers": "electrons"}, "method": {"name": "Boltzmann equation at a constant relaxation time, on HSE06's bands with spin–orbit coupling, as our own script fitted them to its levels and r²SCAN's", "program": "The DFT code and BoltzTraP2 26.3.1", "known_error": "In our only tests with gaps over 1 eV in r²SCAN, on three oxides and TiCoSb, whose gaps reach 2.2 eV, it fell short of all 14 measured coefficients, typically by a third."}, "notes": ["BoltzTraP2 interpolated the bands from 131 k-points that symmetry leaves distinct, and misses further points near the edges by about 2 meV.", "Each mass is that of one parabolic band with as many electrons and the same conductivity or Seebeck coefficient.", "The values without an axis are for grains of all orientations side by side.", "While one sign of carrier conducts, the coefficient depends on how the relaxation time changes with energy, and not on its length. The second set of values has scattering in proportion to the density of states, which in doped crystals missed measurements by more, nearly always falling short, and sometimes had the wrong sign.", "The highest power factor is sought among the dopings of 10¹⁷ to 10²¹ per cm³ that give the coefficient the carriers' own sign, and leave the Fermi level within 0.5 eV of the gap.", "Doping only moves the Fermi level in the static crystal's bands, which is crude at 10²¹ per cm³. Phonon drag and polarons are left out, and whether the crystal can be so doped or so heated isn't calculated."], "caution": "The crystal's structure or ground state is in some doubt; see the notes after the results.", "structure": {"cell": {"a": 6.497, "c": 6.086}, "sites": [["Pt", "4a", 0, 0, 0], ["Ti", "4a", 0, 0, 0.4932], ["O", "8b", 0, 0.3052, 0.5048], ["O", "8b", 0, 0.3063, 0.9893]], "relaxed_in": "r²SCAN", "starting_structure": "a calculated one from the Alexandria database"}, "values": {"net_doping_per_cm3": [1e+18, 1e+19, 1e+20, 1e+21], "seebeck_coefficient_microvolt_per_K": {"300 K": [-552, -356, -172, -49], "600 K": [-647, -450, -256, -101], "900 K": [-709, -511, -316, -144]}, "seebeck_coefficient_with_scattering_by_density_of_states_microvolt_per_K": {"300 K": [-492, -296, -122, -7], "600 K": [-583, -385, -193, -36], "900 K": [-637, -439, -243, -69]}, "seebeck_coefficient_by_axis_microvolt_per_K": {"a": {"300 K": [-552, -355, -171, -55], "600 K": [-650, -452, -259, -105], "900 K": [-711, -513, -318, -144]}, "c": {"300 K": [-554, -358, -174, -35], "600 K": [-643, -445, -251, -94], "900 K": [-705, -507, -312, -144]}}, "conductivity_over_relaxation_time_1e18_per_ohm_m_s": {"300 K": [0.026, 0.26, 2.5, 18], "600 K": [0.022, 0.22, 2.2, 17], "900 K": [0.018, 0.18, 1.8, 15]}, "conductivity_over_relaxation_time_by_axis_1e18_per_ohm_m_s": {"a": {"300 K": [0.026, 0.26, 2.5, 19], "600 K": [0.022, 0.22, 2.2, 17], "900 K": [0.018, 0.18, 1.8, 15]}, "c": {"300 K": [0.027, 0.27, 2.6, 17], "600 K": [0.023, 0.23, 2.2, 16], "900 K": [0.018, 0.18, 1.8, 14]}}, "fermi_level_above_the_conduction_band_bottom_eV": {"300 K": [-0.1, -0.04, 0.03, 0.19], "600 K": [-0.26, -0.14, -0.01, 0.17], "900 K": [-0.45, -0.27, -0.09, 0.13]}, "conductivity_mass_in_electron_masses": {"300 K": [1.1, 1.1, 1.1, 1.6], "600 K": [1.3, 1.3, 1.3, 1.7], "900 K": [1.5, 1.5, 1.6, 1.9]}, "seebeck_mass_in_electron_masses": {"300 K": [1.6, 1.6, 1.6, 1.6], "600 K": [1.6, 1.6, 1.7, 1.8], "900 K": [1.8, 1.8, 1.8, 1.9]}, "highest_power_factor_over_relaxation_time_1e10_W_per_m_K2_s": {"300 K": 7.7, "600 K": 18, "900 K": 30}, "doping_at_that_power_factor_per_cm3": {"300 K": 2e+20, "600 K": 4e+20, "900 K": 9e+20}, "seebeck_coefficient_at_that_power_factor_microvolt_per_K": {"300 K": -140, "600 K": -151, "900 K": -153}, "gap_of_these_bands_eV": 2.34}, "ground_state": {"method": "r²SCAN", "program": "dft", "energy_above_hull_meV_per_atom": 18, "magnetic_order": "none"}, "notes_on_the_results": {"notes": ["The bands are r²SCAN's, corrected by a fit to HSE06's own levels at 42 k-points. Near the edges the fit misses a point that is left out of it by about 5 meV, on average.", "The bands have a gap of 2.34 eV, against a gap of 1.05 eV in r²SCAN with spin–orbit coupling.", "Within 0.3 eV of their bottom, the conduction bands have minima at a point near k = (0, 0, 0.81) (2 valleys). Here k is in the reciprocal axes of the conventional cell. Valleys with a barrier of under 15 meV between them count as one.", "The remaining notes are on the crystal's structure and ground state.", "In our tests on compounds of Rh, Ir, Pd, Pt or Au with oxygen or a halogen, so narrow a gap in r²SCAN was typically 45 to 65% narrower than HSE06's, which may itself be too wide."]}, "run_times": {"this_property": ["r²SCAN+SOC single point with band energies, 3 runs (12 atoms, 4×4×4 k-mesh): from 7 s (bands at 40 k-points) to 40 s (bands at 95 k-points) on 16 vCPUs, summing to 65 s.", "r²SCAN+SOC single point with band energies, 2 runs (12 atoms, 4×4×4 k-mesh): 21 s (bands at 6 k-points) and 22 s (bands at 13 k-points) on 4 vCPUs (Intel Xeon).", "Gaussian-process model of a hybrid's correction to the bands, 3 runs: 1 to 2 s each on 4 vCPUs (AMD EPYC), summing to 4 s.", "HSE06+SOC single point with band energies, 2 runs (12 atoms, 3×3×3 k-mesh, light settings): 48 s (bands at 20 k-points) and 54 s (bands at 16 k-points) on 16 vCPUs (AMD EPYC).", "BoltzTraP2, band interpolation and Boltzmann transport (12 atoms, 20 bands, 131 irreducible k-points): 14 s on 4 vCPUs (AMD EPYC).", "BoltzTraP2, band interpolation and search for valleys (12 atoms, 20 bands, 131 irreducible k-points): 4 s on 4 vCPUs (AMD EPYC).", "Together these used 49 vCPU-minutes."]}}